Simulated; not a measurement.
{"formula": "AgMoBrCl6", "space_group": "P1", "property": "refractive index and optical absorption", "method": {"name": "r²SCAN+rVV10 by independent particles, moved to HSE06's gap, without excitons, local fields, phonons or spin–orbit coupling", "program": "dft", "known_error": "In our tests on 54 crystals with direct gaps over 1.2 eV, it missed the refractive index measured below the gap by 3% on average, while Abbe numbers were about a quarter too high, and absorption near the edge was often only half the measured."}, "notes": ["Local fields would lower the index and the absorption most for light polarised perpendicular to its layers. In our tests on four layered semiconductors, that index less the one within the layers was 0.2 to 0.6 too high, so a large birefringence may be half the real one, and a small one many times too small or of the wrong sign.", "The onsets share the error of HSE06's gap. In our tests on nine compounds of Cu with an early transition metal, HSE06 was usually too wide, by 0.3 eV on average, and in two such oxides of Ag it was within 0.25.", "Coordinates of k are in the reciprocal axes of the conventional cell.", "The remaining notes are on the crystal's structure and ground state.", "r²SCAN+rVV10 puts Cu's and Ag's filled d levels too high, so such a compound's gap is typically 1 to 2 eV too narrow, and can close."], "caution": "Some of these results are doubtful; see the notes after them.", "values": {"refractive_index_at_long_wavelengths": 3.29, "electronic_permittivity": 10.9, "refractive_index_at_589_nm": 1.78, "refractive_index_at_589_nm_by_polarisation": {"at 51° from c": 0.35, "at 54° from b": 2.25, "at 36° from b": 2.73}, "birefringence_at_long_wavelengths": 0.776, "birefringence_at_589_nm": 2.379, "abbe_number": null, "onset_of_direct_absorption_at_1_per_μm_eV": 0.9, "onset_above_band_gap_eV": 0.11, "onset_of_direct_absorption_at_10_per_μm_eV": 1.02, "direct_absorption_at_589_nm_per_μm": 16, "efficiency_of_an_ideal_solar_cell_0.5_μm_thick_by_direct_absorption_percent": 24.0}, "structure": {"cell": {"a": 6.232, "b": 6.383, "c": 8.05, "alpha": 62.76, "beta": 64.01, "gamma": 67}, "sites": [["Ag", "1a", 0, 0, 0], ["Mo", "1a", 0.6774, 0.1142, 0.5756], ["Br", "1a", 0.2786, 0.6845, 0.1881], ["Cl", "1a", 0.0854, 0.9591, 0.5014], ["Cl", "1a", 0.2415, 0.2818, 0.6769], ["Cl", "1a", 0.645, 0.1217, 0.2978], ["Cl", "1a", 0.6039, 0.7373, 0.7382], ["Cl", "1a", 0.6456, 0.1287, 0.8754], ["Cl", "1a", 0.7257, 0.5016, 0.4067]], "relaxed_in": "r²SCAN+rVV10", "starting_structure": "a calculated one from the Alexandria database"}, "ground_state": {"method": "r²SCAN+rVV10", "program": "dft", "energy_above_hull_meV_per_atom": 84, "magnetic_order": "none"}, "notes_on_the_results": {"notes": ["Every transition is moved up by 0.31 eV, which makes the least direct gap 0.88 eV, as in HSE06. The band gap in HSE06 is 0.79 eV, and without phonons nothing is absorbed between the two.", "The transition across r²SCAN+rVV10's least direct gap, at the zone-boundary point k = (0, 0.5, 0.5), is weak: its Kane energy 2|p|²/m is 0.16 eV, as a mean over polarisations. No transition at that point up to 3.0 eV higher has a mean Kane energy of 1 eV.", "The polarisations' onsets lie close together: their spread, from where one reaches 1 per μm to where all do, is 0.06 eV.", "Up to 8 eV, the mean ε₂, smoothed by 0.1 eV, has peaks of 19 at 1.2 eV, 4.6 at 2.4 eV, 3.5 at 5.9 eV and 2.9 at 7.3 eV.", "Light of 589 nm lies above the direct gap, so the index there is the real part of a complex one, which we haven't tested and which can change fast with the wavelength. The mean index rises by 0.7040 from 656 to 486 nm, for an Abbe number of 1.1, which doesn't count, since the crystal absorbs at or near those wavelengths.", "The mean indices, the absorption, its onsets and the efficiency are from n and k averaged over the three principal polarisations, whose permittivities are the eigenvalues of the complex tensor. The electronic permittivity is the mean of those eigenvalues in the static limit, and so needn't be the mean index squared. At 589 nm the three polarisations have indices of 0.35, 2.36 and 2.63, and coefficients 4πk/λ of 24, 8.7 and 14 per μm. The principal polarisations aren't all linear here, so their indices differ from those of linear ones, which give the birefringence. Where the polarisations differ much, a real film or powder can be far from their mean, depending on its grains' size and orientation. Strong transitions at lower photon energies push at least one polarisation's ε₁ near or below zero there. Local fields and those transitions' lifetimes would move and weaken that resonance, so the values at this wavelength are only rough.", "Sunlight (AM1.5G) offers 55.4 mA/cm² above the band gap of 0.79 eV, of which a film 500 nm thick on a mirror, with no reflection at its front, absorbs 51.9 by direct transitions. With only the radiative loss of a perfect absorber with that gap, a film's efficiency would be 24.0%.", "The remaining notes are on the crystal's structure and ground state.", "The crystal's relaxation moved far from the starting structure."]}, "run_times": {"this_property": ["HSE06 single point with band energies (9 atoms, 72 k-points, bands at 6 k-points): 18 s on 16 vCPUs (AMD EPYC).", "HSE06 single point (9 atoms, 72 k-points): 13 s on 16 vCPUs (AMD EPYC).", "r²SCAN+rVV10 single point with independent-particle optics (9 atoms, 150 k-points, 91 bands, k·p interpolation between the k-points): 15 s on 16 vCPUs (AMD EPYC).", "r²SCAN+rVV10 single point with independent-particle optics (9 atoms, 150 k-points, 1 k-point for the optics, 20 empty bands): 14 s on 16 vCPUs (AMD EPYC).", "Together these used 16 vCPU-minutes."]}}